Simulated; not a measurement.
{"formula": "DyIrIn", "space_group": "P-62m", "property": "electric field gradients and quadrupole couplings", "method": {"name": "r²SCAN", "program": "our DFT code", "known_error": "These runs use's own PAW data, which differ from the ground state's."}, "notes": ["The gradients are for atoms at rest. Vzz is the tensor's principal value of largest size. A coupling is the size of eQVzz/h, for the isotope's tabulated quadrupole moment Q (Stone, IAEA, INDC(NDS)-0833, 2021). A site's number counts its element's sites in the structure's order.", "Spin–orbit coupling is left out, which can move the gradients at and beside Ir and In. In our tests it moved some heavy elements' by next to nothing, and Bi's in Bi₂Se₃ by over half.", "In our tests on five metals of lanthanides with 4f in the core, each relaxed in both codes, our DFT code's and VASP's gradients at atoms other than the lanthanide and Pt differed by up to a quarter, and small ones and their asymmetries by more.", "Any hyperfine field from the 4f moments of Dy is left out.", "The remaining notes are on the crystal's structure and ground state.", "Dy is calculated as trivalent, with its 4f electrons held in the core, so their moment and levels are left out. Its PAW file is pslibrary's, regenerated with an added f projector that was set by agreement with VASP.", "The ground state's values with spin–orbit coupling are our DFT code's without it, plus the changes that VASP finds in r²SCAN, since our DFT code can't add it with our PAW files that hold 4f electrons in the core."], "caution": "Some of these results are doubtful; see the notes after them.", "structure": {"cell": {"a": 7.446, "c": 3.95}, "sites": [["Dy", "3f", 0.4064, 0, 0], ["Ir", "1a", 0, 0, 0], ["Ir", "2d", "1/3", "2/3", 0.5], ["In", "3g", 0.7441, 0, 0.5]], "relaxed_in": "r²SCAN", "starting_structure": "a calculated one from the Materials Project"}, "values": {"sites": {"Dy": {"Vzz_1e21_V_per_m2": null}, "Ir1": {"Vzz_1e21_V_per_m2": 16.9, "asymmetry": 0.0, "Vzz_axis": "along c", "isotope": "191Ir", "quadrupole_coupling_size_MHz": 333, "highest_NQR_line_MHz": 167}, "Ir2": {"Vzz_1e21_V_per_m2": 26.7, "asymmetry": 0.0, "Vzz_axis": "along c", "isotope": "191Ir", "quadrupole_coupling_size_MHz": 527, "highest_NQR_line_MHz": 264}, "In": {"Vzz_1e21_V_per_m2": -3.22, "asymmetry": 1.0, "isotope": "115In", "quadrupole_coupling_size_MHz": 60.1, "highest_NQR_line_MHz": 9.17}}}, "ground_state": {"method": "r²SCAN", "program": "our DFT code", "energy_above_hull_meV_per_atom": 0, "magnetic_order_without_4f_moments": "none"}, "notes_on_the_results": {"notes": ["In 10²¹ V/m², Vzz comes out as −5.35 (asymmetry 0.27) at Dy. That isn't given as a value, since the 4f electrons are frozen as a round shell, which leaves out their own gradient.", "By Löwdin's projections in our DFT code, Ir1's d orbitals hold 8.22 electrons, and dxy + dx²−y² − (dxz + dyz)/2 − dz² is +0.05, with z along the axis of Vzz; Ir2's d orbitals hold 8.23 electrons, and dxy + dx²−y² − (dxz + dyz)/2 − dz² is −0.05, with z along the axis of Vzz. These counts move charge from anions to cations, so they compare only between sites with like neighbours, and to about 0.03 electron. A positive imbalance makes Vzz more positive, but uneven p orbitals, which aren't counted, often outweigh it.", "The gradient at Ir1 and Ir2 is less sure than the known error says.", "At In, a coarser mesh of k-points may change the gradient by up to a quarter, or by 0.04 × 10²¹ V/m² where it is small.", "Where the asymmetry is near 1, Vzz's sign and axis say little."]}, "run_times": {"this_property": ["Our DFT code, r²SCAN single point with electric field gradients (9 atoms, 2,541 k-points): 3.3 min on 4 vCPUs (Intel Xeon).", "Our DFT code, r²SCAN single point with electric field gradients on a coarser k-mesh as a check (9 atoms, 1,296 k-points): 38 s on 4 vCPUs (Intel Xeon).", "Our DFT code, r²SCAN single point (9 atoms, 637 k-points): 36 s on 4 vCPUs (AMD EPYC).", "Together these used 18 vCPU-minutes."]}}